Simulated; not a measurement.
{"formula": "Cu2CdB2O6", "space_group": "P2_1/c", "property": "band gap", "method": {"name": "HSE06, without phonons or spin–orbit coupling", "program": "dft", "known_error": "In our tests on nine magnetic oxides of copper, HSE06's gap was always wider than the measured one, by 1.4 eV on average."}, "notes": ["Excitations within a partly filled d shell can absorb light far below this gap.", "Coordinates of k are in the reciprocal axes of the conventional cell.", "The remaining notes are on the crystal's structure and ground state.", "r²SCAN can choose the wrong magnetic order, or give one to a crystal that really has none."], "values": {"band_gap_eV": 3.63, "gap_type": "direct", "valence_top_at": "Γ", "conduction_bottom_at": "Γ", "least_direct_gap_eV": 3.63, "sizes_of_the_largest_moments_within_atomic_spheres_μB": {"Cu": 0.75, "O": 0.15}}, "structure": {"cell": {"a": 3.45, "b": 15.113, "c": 9.337, "beta": 93.67}, "sites": [["Cu", "4e", 0.1825, 0.2464, 0.1318], ["Cu", "4e", 0.1853, 0.0404, 0.6338], ["Cd", "4e", 0.2933, 0.6313, 0.6149], ["B", "4e", 0.2896, 0.6528, 0.0815], ["B", "4e", 0.3923, 0.0889, 0.1853], ["O", "4e", 0.1563, 0.5731, 0.0333], ["O", "4e", 0.1837, 0.1495, 0.734], ["O", "4e", 0.2153, 0.124, 0.0625], ["O", "4e", 0.2413, 0.7301, 0.0092], ["O", "4e", 0.4569, 0.0035, 0.2136], ["O", "4e", 0.4952, 0.6579, 0.2172]], "relaxed_in": "r²SCAN", "starting_structure": "a measured one from the Crystallography Open Database"}, "ground_state": {"method": "r²SCAN", "program": "dft", "energy_above_hull_meV_per_atom": 31, "band_gap_eV": 1.43, "magnetic_order": "antiferromagnetic"}, "notes_on_the_results": {"notes": ["The conduction bands are as low at the zone-boundary point k = (0, 0, 0.5), to within 0.01 eV."]}, "run_times": {"this_property": ["HSE06 single point with band energies (44 atoms, 20 k-points, bands at 9 k-points, spin-polarised): 2.4 min on 32 vCPUs (AMD EPYC)."]}}